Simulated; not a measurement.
{"formula": "SrZn2As2", "space_group": "P-3m1", "property": "refractive index and optical absorption", "method": {"name": "r²SCAN by independent particles, moved to HSE06's gap, without excitons, local fields, phonons or spin–orbit coupling", "program": "dft", "known_error": "In our tests on 54 crystals with direct gaps over 1.2 eV, it missed the refractive index measured below the gap by 3% on average, while Abbe numbers were about a quarter too high, and absorption near the edge was often only half the measured."}, "notes": ["The onsets share the error of HSE06's gap. In our tests on 150 semiconductors to which it gave 1 to 4 eV, HSE06 missed the measured gap by 0.3 eV on average, and was up to about 1 eV too narrow in ionic ones."], "caution": "Some of these results are doubtful; see the notes after them.", "structure": {"cell": {"a": 4.214, "c": 7.271}, "sites": [["Sr", "1a", 0, 0, 0], ["Zn", "2d", "1/3", "2/3", 0.3714], ["As", "2d", "1/3", "2/3", 0.7278]], "relaxed_in": "r²SCAN", "starting_structure": "a calculated one from the Materials Project"}, "values": {"refractive_index_at_long_wavelengths": 3.17, "electronic_permittivity": 10.0, "refractive_index_at_589_nm": 3.81, "refractive_index_at_589_nm_by_polarisation": {"across c": 3.87, "along c": 3.68}, "birefringence_at_long_wavelengths": 0.083, "birefringence_at_589_nm": 0.182, "abbe_number": null, "onset_of_direct_absorption_at_1_per_μm_eV": 1.75, "onset_above_band_gap_eV": 0.6, "onset_of_direct_absorption_at_10_per_μm_eV": 2.4, "direct_absorption_at_589_nm_per_μm": 4.1, "efficiency_of_an_ideal_solar_cell_0.5_μm_thick_by_direct_absorption_percent": 18.9}, "ground_state": {"method": "r²SCAN", "program": "dft", "energy_above_hull_meV_per_atom": 0, "magnetic_order": "none"}, "notes_on_the_results": {"notes": ["Every transition is moved up by 0.43 eV, which makes the least direct gap 1.15 eV, as in HSE06. That is also its band gap.", "The transition across r²SCAN's least direct gap, at Γ, is forbidden or nearly so: its Kane energy 2|p|²/m is under 0.01 eV. The first transition at that point whose mean Kane energy is 1 eV or more lies 0.58 eV higher.", "Direct absorption that is under 1 per μm, but can still matter in a thick piece, begins at the least direct gap of 1.15 eV.", "Some polarisation reaches 1 per μm at 1.73 eV, and at 1.89 eV all of them do, a spread of 0.16 eV. By axis, it is first reached at 1.73 eV across c and 1.89 eV along c.", "Up to 8 eV, the mean ε₂, smoothed, has a peak of 18 at 4.0 eV.", "Light of 589 nm lies above the direct gap, so the index there is the real part of a complex one, which we haven't tested and which can change fast with the wavelength. The mean index rises by 0.3408 from 656 to 486 nm, for an Abbe number of 8.2, which doesn't count, since the crystal absorbs at or near those wavelengths.", "Sunlight (AM1.5G) offers 42.6 mA/cm² above the band gap of 1.15 eV, of which a film 500 nm thick on a mirror, with no reflection at its front, absorbs 24.5. With only the radiative loss of a perfect absorber with that gap, a film's efficiency would be 18.9%.", "Spin–orbit coupling, which is left out, narrows the band gap by 0.09 eV, and may move the onsets by as much.", "The remaining notes are on the crystal's structure and ground state.", "Learned potentials relaxed some other structures of this formula and put them higher, and DFT didn't calculate them, so one may still be lower.", "At its size, the gap in r²SCAN is typically 20 to 40% too narrow, by our tests, and can be under half the real one."]}, "run_times": {"this_property": ["HSE06 single point with band energies (5 atoms, 196 k-points, bands at 2 k-points): 19 s on 16 vCPUs (AMD EPYC).", "r²SCAN single point with independent-particle optics, 2 runs (5 atoms, 375 k-points): 9 s (1 k-point for the optics, 13 empty bands) and 4.4 min (27 empty bands) on 4 vCPUs (Intel Xeon).", "Together these used 23 vCPU-minutes."]}}